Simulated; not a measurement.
{"material": "amorphous Si₀.₉B₀.₁O₁.₉₅ on InAs", "family": "amorphous insulators on silicon, germanium and other cubic channels", "design": {"channel": "InAs", "host": "Si", "guest": "B", "share": 0.1, "nitrogen": 0}, "what": "one periodic stack of amorphous Si₀.₉B₀.₁O₁.₉₅ and InAs(001), with two interfaces", "formula": "In48As40B6O127Si53", "method": "A stack is periodic, with two abrupt interfaces on InAs(001), and has no native oxide, interlayer, hydrogen or fixed charge. Both of the channel's faces end in In. The insulator has just enough extra anions to take the electrons of the faces' cut bonds. The insulator was melted and quenched between the faces by the learned potential PET-MAD, with every mass set to 25 u, under restraints that keep the channel whole, its back bonds free of anions, the anions apart and the film unpolarised. Then r²SCAN relaxed it for up to about eight steps at one k-point, with the channel's inner planes held, and lined up the two sides by the potentials at their atoms. The insulator's edges are medians over 6 cells of the glass alone, which PET-MAD quenched and r²SCAN relaxed. They are from PBE0 with 1/ε∞ of exact exchange, in one snapshot of PET-MAD's zero-point and 300 K vibrations. The channel's edges are HSE06's at r²SCAN's lattice, with the valence edge raised as spin–orbit coupling raises r²SCAN's. The code is our DFT code, but for the channel's lattice and spin–orbit shift and the glass's ε∞, which are VASP's.", "check_against_measurements": {"summary": "This method failed its check, against internal photoemission from one group on 12 channels and photoemission from seven groups on silicon. Between channels, a change in the insulator's conduction edge over the channel's valence edge was 0.68 eV off (root mean square), where 0.5 was allowed and predicting no change gives 0.70. A change of insulator was 0.69 eV off for electrons, against 0.64, and 0.87 for holes, against 0.92. Without silica, both were about twice as far off as predicting no change. Against internal photoemission, the conduction edges of insulators other than silica lay 0.5 eV too low on silicon, on average, and 0.5 eV too high on germanium. Barriers for holes were 0.7 eV too high on average, and Al₂O₃'s and HfO₂'s on silicon 0.9 to 2.3 eV too high. Nine of the alloy channels weren't compared, SiGe among them. The channel's gap, which the barrier for electrons subtracts, is unchecked, as are the density, the permittivity and the bonds.", "properties": {}}, "caveats": ["The potential feels no long-range field, and it sets where the ions near the interface end up, and so the interface's dipole. Melting eight pairs again in r²SCAN moved their mean barriers by up to 0.7 eV, and the standard errors leave that out.", "A stack has a gap if r²SCAN gives it over 0.3 eV at its one k-point. The others are averaged in, and the mean is unsound if they are the majority.", "By our own rule, a cell is partly crystallised if its cations' strongest Bragg peak is over half a perfect crystal's. Glassy ones have 0.15 to 0.4 of it, and some lie between.", "The hybrid's gaps of these glasses can miss those of real films by about 2 eV either way. Silica's is 9.9 eV against a measured 8.9 (Afanas'ev and Stesmans, 2000)."], "this_stack": {"electron_barrier_ev": 4.398, "hole_barrier_ev": 5.386, "r2scan_gap_at_one_k_point_ev": 1.29}, "mean_of_all_stacks": {"electron_barrier_ev": 5.255, "hole_barrier_ev": 4.529, "percent_with_a_gap": 80.0}, "partly_crystallised": false, "strongest_bragg_peak_of_the_cations": 0.2, "mean_atom_of_the_channel_faces": {"bonds_to_insulator_anions": 2.438, "bonds_to_insulator_cations": 0.188, "bonds_along_the_face": 0.0, "share_with_under_four_bonds": 0.0}, "largest_force_left_ev_angstrom": 0.139, "quench_ps": 13.8, "structure_from_learned_potential": {"lattice_angstrom": [[12.219, 0.0, 0.0], [0.0, 12.219, 0.0], [0.0, 0.0, 33.811]], "sites_fractional": [["In", 0.0175, 0.0325, 0.4493], ["In", 0.25, 0.2655, 0.4354], ["In", 0.9898, 0.4791, 0.4556], ["In", 0.249, 0.7466, 0.4461], ["In", 0.507, 0.9968, 0.4358], ["In", 0.7577, 0.216, 0.4507], ["In", 0.5069, 0.4905, 0.4448], ["In", 0.7772, 0.7598, 0.453], ["As", 0.113, 0.3867, 0.4006], ["As", 0.3734, 0.1253, 0.3991], ["As", 0.1203, 0.8769, 0.4064], ["As", 0.382, 0.6248, 0.4048], ["As", 0.6338, 0.3597, 0.4058], ["As", 0.8831, 0.1217, 0.3995], ["As", 0.6406, 0.864, 0.4039], ["As", 0.8766, 0.6148, 0.4092], ["In", 0.001, 0.252, 0.3573], ["In", 0.2434, 0.9917, 0.3595], ["In", 0.9979, 0.7461, 0.3628], ["In", 0.2536, 0.506, 0.3598], ["In", 0.5041, 0.2548, 0.3589], ["In", 0.7512, 0.9982, 0.3585], ["In", 0.5017, 0.7501, 0.3598], ["In", 0.7488, 0.4969, 0.3624], ["As", 0.125, 0.125, 0.3162], ["As", 0.375, 0.375, 0.3162], ["As", 0.125, 0.625, 0.3162], ["As", 0.375, 0.875, 0.3162], ["As", 0.625, 0.125, 0.3162], ["As", 0.875, 0.375, 0.3162], ["As", 0.625, 0.625, 0.3162], ["As", 0.875, 0.875, 0.3162], ["In", 0.0, 0.0, 0.271], ["In", 0.25, 0.25, 0.271], ["In", 0.0, 0.5, 0.271], ["In", 0.25, 0.75, 0.271], ["In", 0.5, 0.0, 0.271], ["In", 0.75, 0.25, 0.271], ["In", 0.5, 0.5, 0.271], ["In", 0.75, 0.75, 0.271], ["As", 0.125, 0.375, 0.2259], ["As", 0.375, 0.125, 0.2259], ["As", 0.125, 0.875, 0.2259], ["As", 0.375, 0.625, 0.2259], ["As", 0.625, 0.375, 0.2259], ["As", 0.875, 0.125, 0.2259], ["As", 0.625, 0.875, 0.2259], ["As", 0.875, 0.625, 0.2259], ["In", 0.0, 0.25, 0.1807], ["In", 0.25, 0.0, 0.1807], ["In", 0.0, 0.75, 0.1807], ["In", 0.25, 0.5, 0.1807], ["In", 0.5, 0.25, 0.1807], ["In", 0.75, 0.0, 0.1807], ["In", 0.5, 0.75, 0.1807], ["In", 0.75, 0.5, 0.1807], ["As", 0.125, 0.125, 0.1355], ["As", 0.375, 0.375, 0.1355], ["As", 0.125, 0.625, 0.1355], ["As", 0.375, 0.875, 0.1355], ["As", 0.625, 0.125, 0.1355], ["As", 0.875, 0.375, 0.1355], ["As", 0.625, 0.625, 0.1355], ["As", 0.875, 0.875, 0.1355], ["In", 1.0, 0.0031, 0.0896], ["In", 0.259, 0.2391, 0.0888], ["In", 0.9896, 0.5126, 0.0911], ["In", 0.2572, 0.7466, 0.0887], ["In", 0.4887, 0.0081, 0.0908], ["In", 0.7545, 0.2469, 0.0926], ["In", 0.5011, 0.497, 0.0901], ["In", 0.7452, 0.7554, 0.0921], ["As", 0.1238, 0.3838, 0.0499], ["As", 0.3599, 0.1047, 0.0392], ["As", 0.1355, 0.8799, 0.0462], ["As", 0.398, 0.6312, 0.0408], ["As", 0.619, 0.3586, 0.0473], ["As", 0.9017, 0.1575, 0.0478], ["As", 0.6281, 0.8916, 0.0494], ["As", 0.8626, 0.6375, 0.0435], ["In", 0.9942, 0.3761, 0.9887], ["In", 0.1942, 0.0019, 0.979], ["In", 0.9791, 0.7938, 0.0034], ["In", 0.2392, 0.5165, 0.006], ["In", 0.5184, 0.2056, 0.0016], ["In", 0.748, 0.047, 0.0165], ["In", 0.5212, 0.7795, 0.9959], ["In", 0.7235, 0.5056, 0.0056], ["O", 0.2735, 0.2831, 0.6854], ["O", 0.1287, 0.1573, 0.4703], ["O", 0.8547, 0.4442, 0.9664], ["Si", 0.0411, 0.6967, 0.7433], ["Si", 0.5172, 0.6466, 0.5907], ["Si", 0.4456, 0.2063, 0.7764], ["Si", 0.1427, 0.2417, 0.9316], ["O", 0.7437, 0.7627, 0.6228], ["O", 0.6669, 0.6439, 0.8434], ["Si", 0.2017, 0.6901, 0.6335], ["O", 0.3581, 0.675, 0.7374], ["O", 0.2692, 0.265, 0.506], ["O", 0.8493, 0.1102, 0.4905], ["O", 0.9123, 0.8495, 0.4675], ["Si", 0.5837, 0.0846, 0.5138], ["O", 0.8841, 0.6679, 0.8424], ["O", 0.2134, 0.1404, 0.9464], ["O", 0.0425, 0.3617, 0.817], ["O", 0.2321, 0.6499, 0.963], ["O", 0.5203, 0.0799, 0.6756], ["Si", 0.778, 0.6557, 0.8716], ["O", 0.79, 0.8337, 0.7186], ["Si", 0.0341, 0.831, 0.6722], ["Si", 0.1827, 0.584, 0.5112], ["Si", 0.8123, 0.0801, 0.6137], ["O", 0.4501, 0.275, 0.9546], ["O", 0.509, 0.798, 0.7035], ["O", 0.8234, 0.0695, 0.9567], ["B", 0.5028, 0.4689, 0.819], ["O", 0.8489, 0.2247, 0.7188], ["O", 0.6849, 0.0203, 0.5325], ["O", 0.3707, 0.8715, 0.4636], ["O", 0.4918, 0.9896, 0.506], ["O", 0.2657, 0.6945, 0.5127], ["Si", 0.0281, 0.592, 0.5837], ["B", 0.3324, 0.8389, 0.9382], ["O", 0.7205, 0.03, 0.7012], ["O", 0.1859, 0.2144, 0.8158], ["O", 0.8723, 0.9222, 0.5317], ["Si", 0.1497, 0.2019, 0.5897], ["O", 0.6297, 0.9092, 0.6469], ["O", 0.3576, 0.1213, 0.6427], ["Si", 0.9596, 0.7584, 0.8214], ["B", 0.7319, 0.8695, 0.6283], ["Si", 0.209, 0.1437, 0.5082], ["O", 0.1517, 0.6303, 0.8995], ["Si", 0.7034, 0.248, 0.8847], ["Si", 0.8559, 0.6891, 0.6265], ["O", 0.7094, 0.128, 0.9027], ["O", 0.3029, 0.4763, 0.7169], ["O", 0.6587, 0.4792, 0.95], ["O", 0.8279, 0.3713, 0.4691], ["Si", 0.5318, 0.4227, 0.6247], ["O", 0.7155, 0.244, 0.8361], ["O", 0.6404, 0.1086, 0.9726], ["O", 0.462, 0.1268, 0.8939], ["O", 0.5951, 0.4161, 0.817], ["B", 0.7068, 0.0648, 0.9378], ["O", 0.3309, 0.8782, 0.5429], ["O", 0.8585, 0.3399, 0.5452], ["Si", 0.7855, 0.9172, 0.8122], ["Si", 0.3239, 0.7489, 0.5523], ["O", 0.9737, 0.9943, 0.9063], ["O", 0.0373, 0.416, 0.5095], ["O", 0.6799, 0.9502, 0.9296], ["O", 0.3512, 0.7512, 0.9102], ["O", 0.0155, 0.9746, 0.9812], ["O", 0.9176, 0.6536, 0.7324], ["O", 0.539, 0.1792, 0.5432], ["O", 0.0636, 0.0414, 0.8366], ["Si", 0.2688, 0.6028, 0.7138], ["O", 0.1424, 0.6207, 0.7281], ["Si", 0.1, 0.629, 0.9447], ["O", 0.3385, 0.5283, 0.9082], ["Si", 0.185, 0.0848, 0.8272], ["Si", 0.4716, 0.2554, 0.9092], ["O", 0.047, 0.1469, 0.6967], ["O", 0.2109, 0.4122, 0.8578], ["O", 0.4145, 0.196, 0.8226], ["O", 0.1131, 0.1193, 0.6239], ["O", 0.4441, 0.3678, 0.5352], ["O", 0.3835, 0.3269, 0.8847], ["O", 0.7416, 0.9885, 0.775], ["Si", 0.3368, 0.3807, 0.5084], ["O", 0.3845, 0.8763, 0.7601], ["O", 0.7931, 0.4242, 0.6969], ["O", 0.0933, 0.6185, 0.5436], ["O", 0.7502, 0.3568, 0.7698], ["O", 0.5585, 0.5525, 0.497], ["O", 0.18, 0.1216, 0.5532], ["Si", 0.7357, 0.5217, 0.6732], ["Si", 0.7786, 0.396, 0.513], ["O", 0.5329, 0.7309, 0.781], ["O", 0.0073, 0.1961, 0.7691], ["O", 0.8509, 0.9873, 0.8446], ["Si", 0.6417, 0.045, 0.6652], ["O", 0.0131, 0.8402, 0.8533], ["O", 0.4196, 0.9324, 0.6483], ["O", 0.9333, 0.7536, 0.6576], ["O", 0.2539, 0.2724, 0.6062], ["O", 0.8052, 0.9457, 0.6184], ["O", 0.0516, 0.8121, 0.719], ["O", 0.412, 0.8651, 0.9643], ["Si", 0.9517, 0.1456, 0.7303], ["O", 0.105, 0.241, 0.8845], ["O", 0.5746, 0.2376, 0.7735], ["O", 0.2609, 0.4809, 0.5233], ["O", 0.049, 0.7093, 0.7907], ["Si", 0.6476, 0.7244, 0.8057], ["O", 0.0294, 0.2502, 0.9547], ["O", 0.9266, 0.6777, 0.5864], ["Si", 0.8349, 0.3513, 0.7336], ["Si", 0.3984, 0.0947, 0.8543], ["O", 0.8521, 0.8641, 0.9596], ["Si", 0.658, 0.6097, 0.5205], ["O", 0.6317, 0.6247, 0.5684], ["Si", 0.2787, 0.6441, 0.9156], ["Si", 0.0231, 0.0858, 0.6557], ["O", 0.8012, 0.5476, 0.8968], ["O", 0.6593, 0.3332, 0.5152], ["O", 0.5946, 0.3575, 0.589], ["B", 0.4277, 0.0446, 0.6559], ["O", 0.9041, 0.1293, 0.6416], ["O", 0.4225, 0.0865, 0.7565], ["O", 0.5858, 0.3021, 0.893], ["O", 0.4179, 0.5213, 0.8179], ["O", 0.0547, 0.2773, 0.5717], ["Si", 0.3342, 0.2553, 0.6446], ["O", 0.109, 0.6025, 0.6214], ["O", 0.0123, 0.7201, 0.951], ["Si", 0.9201, 0.9814, 0.9492], ["O", 0.2407, 0.0157, 0.7907], ["O", 0.2183, 0.3576, 0.934], ["O", 0.2349, 0.8887, 0.9371], ["O", 0.1599, 0.3436, 0.7484], ["O", 0.8412, 0.1119, 0.5694], ["Si", 0.3659, 0.943, 0.5036], ["O", 0.8805, 0.8364, 0.7939], ["O", 0.0461, 0.9494, 0.5012], ["Si", 0.9771, 0.9669, 0.8603], ["O", 0.7342, 0.6835, 0.7728], ["O", 0.3685, 0.3923, 0.4618], ["O", 0.72, 0.6317, 0.7], ["O", 0.5134, 0.7382, 0.6265], ["O", 0.8155, 0.5671, 0.6381], ["O", 0.7884, 0.3365, 0.903], ["O", 0.9128, 0.0189, 0.7322], ["Si", 0.8165, 0.0422, 0.5294], ["Si", 0.4479, 0.7673, 0.7467], ["Si", 0.7317, 0.8308, 0.9376], ["O", 0.6087, 0.1252, 0.4687], ["Si", 0.1362, 0.3089, 0.8454], ["O", 0.4703, 0.5316, 0.6077], ["O", 0.2699, 0.0739, 0.8639], ["O", 0.7682, 0.767, 0.8972], ["Si", 0.6603, 0.3086, 0.7998], ["Si", 0.9861, 0.3742, 0.5509], ["O", 0.0129, 0.9556, 0.6601], ["Si", 0.5086, 0.8352, 0.6581], ["O", 0.6613, 0.7479, 0.9639], ["Si", 0.2881, 0.409, 0.8969], ["O", 0.9541, 0.3952, 0.7471], ["O", 0.2642, 0.7241, 0.5932], ["Si", 0.7938, 0.9617, 0.7325], ["O", 0.9847, 0.4698, 0.5837], ["O", 0.6926, 0.7248, 0.5021], ["Si", 0.5596, 0.3108, 0.5463], ["O", 0.6796, 0.8447, 0.8233], ["O", 0.4429, 0.696, 0.5554], ["O", 0.2799, 0.6395, 0.6671], ["O", 0.0831, 0.5158, 0.9685], ["Si", 0.0455, 0.3248, 0.7712], ["O", 0.2957, 0.0512, 0.496], ["O", 0.4333, 0.9885, 0.8268], ["O", 0.6911, 0.1167, 0.6296], ["O", 0.4417, 0.3345, 0.6407], ["B", 0.9465, 0.8999, 0.5016], ["Si", 0.2771, 0.3496, 0.7274], ["O", 0.1451, 0.8002, 0.6491], ["Si", 0.7936, 0.7026, 0.7314], ["O", 0.7646, 0.5258, 0.5196], ["Si", 0.7714, 0.4496, 0.9276], ["Si", 0.3703, 0.9887, 0.7839], ["O", 0.3753, 0.2989, 0.7535], ["O", 0.1402, 0.5933, 0.4663], ["O", 0.6223, 0.4699, 0.6556]]}, "structure_after_r2scan": {"lattice_angstrom": [[12.219, 0.0, 0.0], [0.0, 12.219, 0.0], [0.0, 0.0, 33.811]], "sites_fractional": [["In", 0.0262, 0.0256, 0.4475], ["In", 0.2477, 0.2667, 0.4367], ["In", 0.9832, 0.4754, 0.4571], ["In", 0.2559, 0.7515, 0.4484], ["In", 0.4992, 0.9948, 0.4394], ["In", 0.744, 0.2187, 0.4532], ["In", 0.5027, 0.4921, 0.4472], ["In", 0.7721, 0.7626, 0.4541], ["As", 0.109, 0.3857, 0.4017], ["As", 0.3717, 0.1259, 0.4012], ["As", 0.1258, 0.873, 0.4061], ["As", 0.3815, 0.6264, 0.4058], ["As", 0.6271, 0.3591, 0.4075], ["As", 0.8797, 0.1231, 0.4036], ["As", 0.6364, 0.8679, 0.4055], ["As", 0.8721, 0.6144, 0.4108], ["In", 0.9973, 0.2484, 0.3586], ["In", 0.2457, 0.9942, 0.3594], ["In", 0.9947, 0.743, 0.3634], ["In", 0.2511, 0.5046, 0.3607], ["In", 0.5016, 0.2522, 0.3591], ["In", 0.7526, 0.0002, 0.3599], ["In", 0.5026, 0.7515, 0.3601], ["In", 0.7471, 0.4951, 0.363], ["As", 0.125, 0.125, 0.3162], ["As", 0.375, 0.375, 0.3162], ["As", 0.125, 0.625, 0.3162], ["As", 0.375, 0.875, 0.3162], ["As", 0.625, 0.125, 0.3162], ["As", 0.875, 0.375, 0.3162], ["As", 0.625, 0.625, 0.3162], ["As", 0.875, 0.875, 0.3162], ["In", 0.0, 0.0, 0.271], ["In", 0.25, 0.25, 0.271], ["In", 0.0, 0.5, 0.271], ["In", 0.25, 0.75, 0.271], ["In", 0.5, 0.0, 0.271], ["In", 0.75, 0.25, 0.271], ["In", 0.5, 0.5, 0.271], ["In", 0.75, 0.75, 0.271], ["As", 0.125, 0.375, 0.2259], ["As", 0.375, 0.125, 0.2259], ["As", 0.125, 0.875, 0.2259], ["As", 0.375, 0.625, 0.2259], ["As", 0.625, 0.375, 0.2259], ["As", 0.875, 0.125, 0.2259], ["As", 0.625, 0.875, 0.2259], ["As", 0.875, 0.625, 0.2259], ["In", 0.0, 0.25, 0.1807], ["In", 0.25, 0.0, 0.1807], ["In", 0.0, 0.75, 0.1807], ["In", 0.25, 0.5, 0.1807], ["In", 0.5, 0.25, 0.1807], ["In", 0.75, 0.0, 0.1807], ["In", 0.5, 0.75, 0.1807], ["In", 0.75, 0.5, 0.1807], ["As", 0.125, 0.125, 0.1355], ["As", 0.375, 0.375, 0.1355], ["As", 0.125, 0.625, 0.1355], ["As", 0.375, 0.875, 0.1355], ["As", 0.625, 0.125, 0.1355], ["As", 0.875, 0.375, 0.1355], ["As", 0.625, 0.625, 0.1355], ["As", 0.875, 0.875, 0.1355], ["In", 0.9981, 0.0062, 0.0892], ["In", 0.26, 0.2377, 0.0892], ["In", 0.9913, 0.5092, 0.091], ["In", 0.2586, 0.7463, 0.0892], ["In", 0.4883, 0.0096, 0.0912], ["In", 0.7527, 0.2507, 0.0912], ["In", 0.5047, 0.4929, 0.09], ["In", 0.745, 0.7549, 0.0922], ["As", 0.113, 0.3726, 0.0491], ["As", 0.3562, 0.1013, 0.0403], ["As", 0.1415, 0.8856, 0.0471], ["As", 0.3959, 0.6285, 0.0428], ["As", 0.6238, 0.3667, 0.0434], ["As", 0.9019, 0.1607, 0.0466], ["As", 0.6282, 0.8915, 0.0503], ["As", 0.8607, 0.6346, 0.0435], ["In", 0.9816, 0.3823, 0.9867], ["In", 0.1768, 0.9824, 0.9751], ["In", 0.9817, 0.7875, 0.0088], ["In", 0.2343, 0.5118, 0.0108], ["In", 0.5171, 0.204, 0.0039], ["In", 0.7476, 0.0461, 0.0174], ["In", 0.514, 0.779, 0.9994], ["In", 0.713, 0.5293, 0.9989], ["O", 0.2617, 0.2866, 0.687], ["O", 0.1339, 0.1537, 0.4705], ["O", 0.844, 0.451, 0.9621], ["Si", 0.0263, 0.6949, 0.7439], ["Si", 0.5057, 0.6539, 0.5907], ["Si", 0.43, 0.2024, 0.7784], ["Si", 0.1224, 0.2314, 0.9335], ["O", 0.7328, 0.7651, 0.6262], ["O", 0.6448, 0.6377, 0.8409], ["Si", 0.1877, 0.6812, 0.6341], ["O", 0.3433, 0.6756, 0.7357], ["O", 0.26, 0.2729, 0.5097], ["O", 0.8264, 0.1269, 0.4954], ["O", 0.9076, 0.8539, 0.4669], ["Si", 0.5694, 0.0846, 0.522], ["O", 0.8639, 0.6618, 0.842], ["O", 0.1902, 0.1257, 0.946], ["O", 0.0288, 0.3619, 0.8196], ["O", 0.2339, 0.6417, 0.9662], ["O", 0.5133, 0.0908, 0.674], ["Si", 0.7553, 0.6411, 0.8693], ["O", 0.7759, 0.8381, 0.7196], ["Si", 0.0277, 0.8303, 0.6741], ["Si", 0.1698, 0.5867, 0.5116], ["Si", 0.8121, 0.0794, 0.6165], ["O", 0.4343, 0.2559, 0.9568], ["O", 0.4952, 0.8031, 0.7031], ["O", 0.8098, 0.048, 0.9567], ["B", 0.5006, 0.4646, 0.8249], ["O", 0.8414, 0.2294, 0.7182], ["O", 0.6761, 0.0415, 0.5444], ["O", 0.3727, 0.8823, 0.4698], ["O", 0.4864, 0.981, 0.5239], ["O", 0.2518, 0.6982, 0.5135], ["Si", 0.0108, 0.5945, 0.583], ["B", 0.3317, 0.8268, 0.939], ["O", 0.7034, 0.0347, 0.704], ["O", 0.1681, 0.2103, 0.8187], ["O", 0.8486, 0.9275, 0.5288], ["Si", 0.1379, 0.2083, 0.5917], ["O", 0.6205, 0.9148, 0.6481], ["O", 0.3472, 0.1298, 0.6437], ["Si", 0.9422, 0.7512, 0.8218], ["B", 0.7227, 0.8723, 0.6307], ["Si", 0.2065, 0.1496, 0.5106], ["O", 0.1541, 0.6258, 0.9024], ["Si", 0.6874, 0.2282, 0.8867], ["Si", 0.8459, 0.6925, 0.6283], ["O", 0.6922, 0.1066, 0.9039], ["O", 0.2891, 0.4749, 0.7222], ["O", 0.6437, 0.4701, 0.9475], ["O", 0.8169, 0.3764, 0.4709], ["Si", 0.5201, 0.4299, 0.6256], ["O", 0.7009, 0.2288, 0.838], ["O", 0.6312, 0.097, 0.9745], ["O", 0.4443, 0.1089, 0.8951], ["O", 0.5915, 0.4095, 0.8221], ["B", 0.691, 0.0458, 0.9399], ["O", 0.3062, 0.8802, 0.5465], ["O", 0.8441, 0.3361, 0.5467], ["Si", 0.7707, 0.913, 0.8135], ["Si", 0.3084, 0.7501, 0.5538], ["O", 0.9663, 0.9808, 0.9078], ["O", 0.0268, 0.4099, 0.5114], ["O", 0.6603, 0.9294, 0.9343], ["O", 0.3593, 0.7341, 0.9142], ["O", 0.9975, 0.9579, 0.9831], ["O", 0.9018, 0.6553, 0.7328], ["O", 0.5197, 0.1876, 0.5467], ["O", 0.0471, 0.0339, 0.8372], ["Si", 0.2536, 0.5989, 0.7142], ["O", 0.1274, 0.6193, 0.7284], ["Si", 0.1019, 0.6308, 0.9473], ["O", 0.332, 0.5098, 0.9134], ["Si", 0.1677, 0.0796, 0.8277], ["Si", 0.4547, 0.2364, 0.9113], ["O", 0.0426, 0.1449, 0.7007], ["O", 0.197, 0.4043, 0.8619], ["O", 0.3987, 0.1869, 0.8244], ["O", 0.1072, 0.1255, 0.6268], ["O", 0.4338, 0.3799, 0.5376], ["O", 0.365, 0.3078, 0.8877], ["O", 0.7293, 0.9883, 0.7771], ["Si", 0.3268, 0.3881, 0.5103], ["O", 0.3641, 0.8753, 0.7585], ["O", 0.7765, 0.4304, 0.7009], ["O", 0.078, 0.6205, 0.5433], ["O", 0.7387, 0.3465, 0.7722], ["O", 0.5526, 0.5591, 0.4989], ["O", 0.1647, 0.1297, 0.5546], ["Si", 0.7236, 0.5258, 0.6745], ["Si", 0.767, 0.3973, 0.5147], ["O", 0.5151, 0.7333, 0.7799], ["O", 0.9886, 0.1981, 0.7718], ["O", 0.8361, 0.9777, 0.8476], ["Si", 0.6342, 0.0514, 0.6655], ["O", 0.9975, 0.8302, 0.8543], ["O", 0.4109, 0.9418, 0.6489], ["O", 0.9242, 0.7572, 0.6591], ["O", 0.2419, 0.2804, 0.6077], ["O", 0.7997, 0.9456, 0.622], ["O", 0.0393, 0.8124, 0.7213], ["O", 0.4035, 0.8607, 0.9669], ["Si", 0.9405, 0.1477, 0.7315], ["O", 0.0816, 0.237, 0.8868], ["O", 0.5581, 0.2364, 0.7764], ["O", 0.2498, 0.4872, 0.5255], ["O", 0.0324, 0.702, 0.7916], ["Si", 0.6289, 0.7241, 0.8048], ["O", 0.013, 0.2434, 0.9589], ["O", 0.9129, 0.6838, 0.5874], ["Si", 0.822, 0.3527, 0.7354], ["Si", 0.381, 0.0832, 0.8548], ["O", 0.8412, 0.8418, 0.9569], ["Si", 0.6531, 0.6142, 0.5224], ["O", 0.6216, 0.633, 0.5698], ["Si", 0.2812, 0.6305, 0.9189], ["Si", 0.021, 0.0863, 0.6589], ["O", 0.7779, 0.5256, 0.89], ["O", 0.6461, 0.3363, 0.5164], ["O", 0.584, 0.3641, 0.5906], ["B", 0.4196, 0.0541, 0.6555], ["O", 0.8988, 0.1257, 0.6472], ["O", 0.4087, 0.0842, 0.7572], ["O", 0.5696, 0.2819, 0.8952], ["O", 0.4164, 0.5181, 0.8261], ["O", 0.0395, 0.2846, 0.5776], ["Si", 0.3226, 0.2631, 0.6457], ["O", 0.0905, 0.6001, 0.6212], ["O", 0.0246, 0.7303, 0.9546], ["Si", 0.906, 0.9592, 0.9492], ["O", 0.2231, 0.0153, 0.7901], ["O", 0.2015, 0.3443, 0.9372], ["O", 0.2326, 0.873, 0.9343], ["O", 0.1444, 0.3406, 0.7507], ["O", 0.8543, 0.1071, 0.5734], ["Si", 0.3629, 0.9488, 0.5113], ["O", 0.8655, 0.8329, 0.7949], ["O", 0.027, 0.9646, 0.5038], ["Si", 0.9637, 0.9572, 0.8614], ["O", 0.7175, 0.6858, 0.7724], ["O", 0.3607, 0.3972, 0.4639], ["O", 0.7046, 0.6372, 0.7001], ["O", 0.5013, 0.7468, 0.6262], ["O", 0.8083, 0.57, 0.6408], ["O", 0.7719, 0.3158, 0.9061], ["O", 0.8986, 0.022, 0.7335], ["Si", 0.8053, 0.0524, 0.5329], ["Si", 0.4313, 0.7691, 0.7451], ["Si", 0.7175, 0.8105, 0.9396], ["O", 0.59, 0.1123, 0.4753], ["Si", 0.1191, 0.3046, 0.8483], ["O", 0.4599, 0.54, 0.609], ["O", 0.252, 0.0646, 0.8643], ["O", 0.7418, 0.744, 0.8989], ["Si", 0.6487, 0.3004, 0.8026], ["Si", 0.9707, 0.3734, 0.5525], ["O", 0.0159, 0.9558, 0.6622], ["Si", 0.4974, 0.8428, 0.6579], ["O", 0.6557, 0.726, 0.9696], ["Si", 0.2747, 0.3944, 0.9007], ["O", 0.9392, 0.3987, 0.7504], ["O", 0.2516, 0.7163, 0.5944], ["Si", 0.7796, 0.9654, 0.734], ["O", 0.9608, 0.4753, 0.5826], ["O", 0.6933, 0.7279, 0.5046], ["Si", 0.5468, 0.3174, 0.5479], ["O", 0.6639, 0.8412, 0.8244], ["O", 0.4299, 0.7025, 0.5558], ["O", 0.2639, 0.623, 0.6667], ["O", 0.0737, 0.5208, 0.9715], ["Si", 0.0299, 0.3258, 0.7738], ["O", 0.3034, 0.0631, 0.5031], ["O", 0.4139, 0.9791, 0.8263], ["O", 0.6906, 0.1205, 0.6308], ["O", 0.4292, 0.3437, 0.6425], ["B", 0.9302, 0.9101, 0.5011], ["Si", 0.2622, 0.3476, 0.7299], ["O", 0.1389, 0.7913, 0.6529], ["Si", 0.7788, 0.7066, 0.7314], ["O", 0.7555, 0.5262, 0.5238], ["Si", 0.7552, 0.4369, 0.9251], ["Si", 0.3522, 0.9861, 0.7832], ["O", 0.3583, 0.2953, 0.7566], ["O", 0.1289, 0.5907, 0.4669], ["O", 0.6106, 0.4747, 0.6569]]}, "definitions": "The barrier for holes is the channel's valence edge less the insulator's, and that for electrons is the insulator's conduction edge less the channel's. By our own rule, the glass's valence edge passes over one filled level for every 20 anions, which in oxides usually puts it 0.2 to 0.7 eV under the highest, and with nitrogen can put it further. Its conduction edge passes over up to as many empty levels that are spread over fewer than ten atoms.", "run_times": ["r²SCAN and HSE06 on the channel's crystal in our DFT code (8 atoms): 52 s on 16 vCPUs (AMD EPYC).", "melt, quench and vibrations of the glass with PET-MAD, 6 runs (118 atoms): 2,269 to 2,342 s each on 4 vCPUs (AMD EPYC).", "r²SCAN relaxation of the glass in our DFT code, 6 runs (118 atoms): 123 to 298 s each on 16 vCPUs (AMD EPYC).", "levels of the glass in our DFT code, once with HSE06 and twice with dielectric-dependent PBE0, 6 runs (118 atoms): 240 to 403 s each on 16 vCPUs (AMD EPYC, Intel Xeon).", "melt and quench of the insulator on the channel with PET-MAD, 10 runs (274 atoms): 779 to 1,994 s each on 16 vCPUs (AMD EPYC, Intel Xeon).", "r²SCAN relaxation of the stack in our DFT code, 10 runs (274 atoms): 338 to 673 s each on 16 vCPUs (AMD EPYC, Intel Xeon)."]}